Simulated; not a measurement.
{"formula": "MgCd4Te5", "space_group": "I-4m2", "property": "point defect", "of": {"defect": "interstitial H"}, "method": {"name": "DD-RSH-CAM supercell at one k-point, with the atoms held where r²SCAN+rVV10 left them after a search in PBEsol, and corrected for its size", "program": "VASP 6.6.1, with our DFT code for the band gap and the permittivities, and pydefect 0.10.1 for the correction", "known_error": "Hydrogen's levels were 0.13 eV from measured ones on average in eight semiconductors."}, "notes": ["Charges from +1 to −1 were calculated, in a supercell of 50 atoms whose images lie 10.3 Å apart. There, at one mean-value k-point, away from Γ, VASP relaxed eleven defect structures with PBEsol, and then, with r²SCAN+rVV10, the best at each charge that the defect held. A relaxation stops, often at its first step in the second functional, once it is predicted to gain under 4 meV more in the first or 8 meV in the second, and that gain is counted. One that runs out of steps may have up to 50 meV left. The size correction (after Kumagai and Oba) uses a static permittivity of 9.6 to 9.7 by axis.", "VASP then ran DD-RSH-CAM on four of the defect's structures and on the perfect cell, with the atoms held. Those are the states that were stable in r²SCAN or might become so, and the hybrid hasn't tested any other charge. The valence-band top is the perfect cell's highest level, moved by r²SCAN's step from its k-point to the true top, and the gap of 2.3 eV is DD-RSH-CAM's by our DFT code. These values leave out spin–orbit coupling, which narrows the ground state's gap by 0.25 eV. DD-RSH-CAM's share of exact exchange falls from 100% at short range to 15% at long range, which is the inverse of the crystal's electronic permittivity, and is half way between at 0.4 Å.", "Only its likeliest places were calculated, so a lower one may have been missed. Only the nearest neighbours are listed, so longer bonds may be left out.", "The remaining notes are on the crystal's structure and ground state.", "The gap in r²SCAN+rVV10 is typically 20 to 30% too narrow, by our tests.", "With spin–orbit coupling a gap in r²SCAN+rVV10 is usually too narrow, so it needn't be nearer the real one than the gap without."], "structure": {"cell": {"a": 4.602, "c": 32.477}, "sites": [["Mg", "2a", 0, 0, 0], ["Cd", "4e", 0, 0, 0.1997], ["Cd", "4e", 0, 0, 0.4009], ["Te", "2c", 0, 0.5, 0.25], ["Te", "4f", 0, 0.5, 0.0484], ["Te", "4f", 0, 0.5, 0.6494]], "relaxed_in": "r²SCAN+rVV10", "starting_structure": "a calculated one, made by putting other elements into a structure from the Materials Project or the Crystallography Open Database and relaxing it with the learned potential PET-OMat"}, "values": {"host_band_gap_eV": 2.31, "stable_charges": [1, -1], "transition_levels": [{"charges": "+1/-1", "above_valence_band_eV": 1.62, "below_conduction_band_eV": 0.69}]}, "ground_state": {"method": "r²SCAN+rVV10", "program": "our DFT code", "energy_above_hull_meV_per_atom": 1, "magnetic_order": "none"}, "notes_on_the_results": {"notes": ["As the Fermi level rises through the gap, the defect's charge goes from +1 to −1. (+1/−1) lies 1.62 eV above the valence-band top and 0.69 eV below the conduction-band bottom. It takes more than one electron at once (negative U), and there the charge 0 lies 0.51 eV higher.", "Counting from the valence-band top, the study from r²SCAN+rVV10's energies, in HSE06's gap of 1.9 eV, has (+1/−1) at 1.26 eV. That puts (+1/−1) 0.60 eV below HSE06's conduction-band bottom.", "At a charge of +1, it has 1 Te at 1.69 Å. At a charge of −1, it has 2 Cd at 1.93 to 2.02 Å, and one Cd atom has moved 0.9 Å towards it."]}, "run_times": {"this_property": ["Our DFT code, r²SCAN DFPT permittivity and Born charges with their ground state (10 atoms, 81 k-points, 200-point k-mesh for the density and further k-points of its own for the field's response): 7.5 min on 4 vCPUs (Intel Xeon 6975P-C).", "Our DFT code, RPA@r²SCAN dielectric matrix at one q-point with its ground state (10 atoms, 9 k-points, 1,435 empty bands, 150 eV screening cutoff): 90 s on 16 vCPUs (AMD EPYC).", "Our DFT code, DD-RSH-CAM single point (10 atoms, 49 k-points): 89 s on 16 vCPUs (Intel Xeon).", "Our DFT code, r²SCAN single point, 2 runs (10 atoms): 7 s (25 k-points) and 15 s (128 k-points) on 4 vCPUs (Intel Xeon Platinum 8488C).", "Our DFT code, r²SCAN single point with band energies, 3 runs (10 atoms): from 10 s (25 k-points, bands at 3 k-points) to 24 s (25 k-points, bands at 49 k-points) on 4 vCPUs, summing to 45 s.", "Our DFT code, HSE06 single point (10 atoms, 25 k-points): 37 s on 16 vCPUs (AMD EPYC).", "Our DFT code, r²SCAN DFPT Γ-point phonons, permittivity and Born charges with their ground state (10 atoms, 49 k-points, 200-point k-mesh for the density and further k-points of its own for the field's response): 3.2 min on 4 vCPUs (AMD EPYC 9R45).", "pydefect, finite-size charge corrections, 17 runs: 2 to 3 s each on 4 vCPUs, summing to 35 s.", "Its runs, timed or not, include those on the perfect crystal, and the semilocal search for the defect's structures."]}}